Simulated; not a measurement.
{"formula": "Zr4Co3", "space_group": "C2/m", "property": "magnetic ground state among collinear orders", "method": {"name": "r²SCAN", "program": "dft", "known_error": "On metals of V to Ni other than oxides and halides in our tests, it told rightly whether a magnet has a net moment or is an antiferromagnet in 82 of 96, made strong magnets' net moments 14% too large on average, and gave moments to 13 of 22 that have no magnetic order. Its competing phases and elements may have used any of our builds. Put on one zero, their energies agreed within 0.13 meV per atom in nine of ten, but about one magnetic run in fifty ended in another state."}, "notes": ["The moments are spins alone, and a site's is that within a sphere whose radius is about 0.4 of its atom's shortest bond.", "A label such as Co2 counts that element's sites, in the structure's order.", "r²SCAN puts the magnetic metals Cr, Fe and Co too low in energy beside many of their compounds, so one that has been made can seem unstable, most of all where that element is among its competing phases.", "Plain r²SCAN's moments in the antiferromagnetic metals that we tested were about right where the measured ones are large, but 1 to 2 μB too high where those are about 2 μB or less. Plain r²SCAN also gives moments, small or large, to many metals that have no magnetic order."], "caution": "Some of these results are doubtful; see the notes after them.", "values": {"magnetic_order": "antiferromagnetic", "kind_of_order_is_decided_in_this_method": false, "net_moment_μB_per_formula_unit": 0.0, "site_moments_μB": {"Co2": [0.48, -0.48]}, "list_of_orders": [{"order": "the ground state's order (spins opposed in none of the Co2–Co2 pairs at 4.05 Å and all at 4.10 Å)", "energy_meV_per_magnetic_atom": -2.7}, {"order": "no moments", "energy_meV_per_magnetic_atom": 0}]}, "structure": {"cell": {"a": 12.331, "b": 4.061, "c": 5.36, "beta": 109.57}, "sites": [["Zr", "4i", 0.1582, 0, 0.8003], ["Zr", "4i", 0.4087, 0, 0.7101], ["Co", "2a", 0, 0, 0], ["Co", "4i", 0.2248, 0, 0.309]], "relaxed_in": "r²SCAN", "starting_structure": "a calculated one from the Alexandria database"}, "ground_state": {"method": "r²SCAN", "program": "dft", "energy_above_hull_meV_per_atom": 173}, "notes_on_the_results": {"notes": ["By their coarse meshes of k-points, the list's energies can be several meV off.", "The magnetic order is undecided, since the lowest states are too close to rank with confidence. The values are for one of them. Spins are parallel out to 4.06 Å, and opposed in all of the Co2–Co2 pairs at 4.11 Å and in all at 5.36 Å. The spins form (001) layers 1.9 to 3.1 Å apart, two up and two down. Only some starts reach its moments, and DFT often gives such a metal moments that the real one lacks, so this one's may not be real.", "This is the lowest state found from 15 collinear starts. The list's distances and energies, per magnetic atom, are from rougher runs with fewer k-points, on the structure relaxed from parallel spins. With the two compared states relaxed and with the full k-points, this state lies 3.6 meV per magnetic atom below the state without moments. The atoms that count as magnetic here are 2/3 of the Co."]}}